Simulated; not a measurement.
{"formula": "Ba2Pd6Sb", "space_group": "C2/m", "property": "Bader charges", "method": {"name": "r²SCAN, with Bader's analysis of the density", "program": "our DFT code", "known_error": "In our tests on over 100 crystals, our DFT code's and VASP's mean charges of an element differed by 0.01 e in the median, and by about 0.3 e at most, in perchlorates, where our DFT code's match a calculation with all the electrons."}, "notes": ["Sites are numbered by element in the order of the structure's list, and are given only where an element's atoms differ by 0.05 e or more.", "A Bader charge is not an oxidation state: in a salt it's usually smaller, and in an alloy it also counts how the atoms share the space.", "Our own script averages the atoms' charges, and gives any maximum of the density on a bond between two like atoms of a non-metal or metalloid to those atoms.", "Electrons between the atoms, as in an electride, count as an atom's unless the density has a maximum there.", "The values leave out spin–orbit coupling."], "structure": {"cell": {"a": 10.49, "b": 5.952, "c": 6.393, "beta": 105.52}, "sites": [["Ba", "4i", 0.368, 0, 0.1853], ["Pd", "4i", 0.1167, 0, 0.6713], ["Pd", "8j", 0.1472, 0.2588, 0.3183], ["Sb", "2a", 0, 0, 0]], "relaxed_in": "r²SCAN", "starting_structure": "a calculated one from the Alexandria database"}, "values": {"mean_charges_e": {"Ba": 1.23, "Pd": -0.43, "Sb": 0.13}, "charges_of_unlike_sites_e": {"Pd1": -0.39, "Pd2": -0.45}, "mean_basin_volumes_Å3": {"Ba": 23.7, "Pd": 20.4, "Sb": 22.3}}, "ground_state": {"method": "r²SCAN", "program": "our DFT code", "energy_above_hull_meV_per_atom": 75, "magnetic_order": "none"}, "run_times": {"this_property": ["Our DFT code, r²SCAN single point with Bader charges (9 atoms, 480 k-points): 15 s on 16 vCPUs (Intel Xeon)."]}}